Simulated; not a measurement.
{"film": "amorphous Ga–Zn oxide (Ga:Zn = 1:2)", "defect": "an oxygen vacancy", "method": "Plane-wave PAW DFT in VASP 6.6.1, with the potentials In_d, Ga_d_GW, Zn, O and H, at 450 eV, in a periodic amorphous cell of about 72 metal atoms, made self-consistent at the one k-point (¼, ¼, ¼). Each run begins with a rough one in PBEsol, which in a charged cell gives a BRMIX warning, as it starts from neutral atoms. Every run is a single point at a structure that r²SCAN relaxed in our DFT code, in a cell that a learned potential had quenched. A defect's structure is a minimum from a search about one site. It needn't be the lowest there, nor its charge the stable one. The cell has one defect for about 100 O, and a uniform background cancels any charge. Its O are matched to the perfect film's by the least movement, which also names any vacant site, and a distance from the defect is from the nearest of that site and its H. r²SCAN and LAK are meta-GGAs, and HSE06 is a screened hybrid. A shift is a core electron's binding energy, as XPS sees it, less its element's mean in the perfect cell. An initial-state shift has no hole, and is that of the depth of r²SCAN's 1s level, for the metals too. A shift with the hole comes from the cost in total energy of taking an electron from one atom's O 1s, In 3d, Ga 2p or Zn 2p shell and out of the cell, while the valence electrons relax, without spin, and the atoms and the other core electrons are held. That cost less the 1s level's depth is set against its mean over eight O, or two atoms of that metal, drawn at random from the perfect cell, and the difference is added to the initial-state shift. A defect's cell is aligned with the perfect one on the levels of the half of the atoms that lie furthest from the defect. The atoms described are any hydroxyl's O, the nearest metal to any H on metal and, where electrons are trapped, the nearby metal or pair of metals whose spheres gain most s electrons in r²SCAN. Beside an H, those must also match the metals that hold the electrons in our DFT code. If that leaves no O or no metal, the most changed one is added, which is that within 4 Å whose 1s level the defect moves most, up or down. In, Ga and Zn count as bonded to O within 2.65, 2.35 and 2.5 Å, and to H within 2.45, 2.2 and 2.25, and H to O within 1.3.", "film's_making": "The film is modelled by 7 cubic, periodic and stoichiometric cells of 156 atoms, with no surface and no hydrogen of their own. A learned potential cooled each from a melt, at 30 K/ps from 1,900 to 700 K, at no pressure. Most compositions were cooled more slowly, but those like this one then tend to crystallise. 1 more of this film's cells was dropped for beginning to crystallise. r²SCAN relaxed the cells to zero pressure, though a cube keeps a shear stress of about 1 GPa, and aged them: it put a vacancy (neutral, and +2) or a proton at each O, or a hydride beside each metal atom, relaxed, undid that and relaxed again, and kept any form that was over 0.04 eV lower with no O–O or metal–metal bond. A wider search can still find lower ones. A sputtered or ALD film isn't made so, and its structure may differ.", "known_errors": "An initial-state shift can have the wrong sign beside a defect: in our first 450 or so defects, r²SCAN's hole added 0.4 to 1.0 eV at a hydroxyl, and took 0.3 to 1.0 eV from a metal with trapped electrons, 0.2 ± 0.1 from a hydride's metal and 0.1 ± 0.2 from an O beside a vacancy. Beside a charged defect that was alone, with no free carriers, the shifts would be roughly 0.2 eV higher for each positive charge and lower for each negative one, which can be 100% of them, and that isn't added. The few drawn atoms leave the zero of the shifts with a hole unsure by about 0.04 eV, or 8% of a shift of 0.5 eV. In five defects' cells, a cutoff of 600 eV or four k-points moved r²SCAN's shifts by at most 0.01 eV, or 2% of their mean size. Between gases, such shifts were within about 5% of those of PySCF with all electrons, though each metal had only two or three gases. No larger cell was tried, and no second code has repeated a film.", "lab_check": "Against hydroxyls' measured O 1s shifts in eight crystalline hydroxides and oxyhydroxides, r²SCAN's were 14% (0.16 eV) off on average, mostly too small, which passes our bar of 25%. LAK's and HSE06's were 12% off. In amorphous InGaZnO₄, ZnGa₂O₄ and ZnAl₂O₄, seven separations of O 1s from a metal's line, less the same in that metal's own oxide, were 92% (0.23 eV) off in r²SCAN, which misses that bar, though the sources themselves scatter by 0.1 to 0.3 eV. The shifts of metal–metal bonds in GaSe and InSe had the right sign and were 33% too small, but are too few for a test. No shift at a vacancy or a hydride was checked.", "series": "XPS shifts: oxygen vacancies in amorphous Ga–Zn oxide (Ga:Zn = 1:2)", "cell": {"name": "cell 7, site 140", "atoms_with_no_defect": "Ga24 Zn48 O84", "side_Å": 12.62, "film's_density_g/cm³": 5.14}, "charge": "0", "metals_about_the_vacant_site_in_the_perfect_film": "GaZn2", "atoms_within_4_Å_of_the_defect_or_described_below,_by_their_numbers_in_this_cell,_xyz_in_Å": "the vacant site: 0.00 0.00 0.00; Zn 25: 0.68 -0.67 0.89; Ga 9: -1.24 0.95 0.28; Zn 71: 1.01 0.52 -1.32; O 82: -1.51 1.41 2.04; O 140: 1.28 -2.64 0.43; O 145: 2.19 -1.10 -1.68; O 89: 0.03 -1.40 2.63; O 105: -1.42 2.55 -0.70; O 113: -3.00 0.24 0.10; O 143: -0.14 0.48 -2.98; O 115: 2.42 -0.46 1.87; O 126: -1.96 -1.64 -1.84; O 112: 2.16 2.10 -1.46; Zn 24: 0.21 2.46 2.28; Ga 2: -0.71 -1.33 -3.12; O 79: 1.92 2.51 1.43; Zn 27: -1.62 1.89 -2.50; Zn 59: -0.20 -3.18 1.61; Ga 15: 1.64 -2.98 -1.35; Ga 1: -3.42 -0.59 -1.48; Zn 45: 1.31 -0.26 3.55; O 95: 0.35 -2.83 -2.71; Zn 28: 3.32 1.24 1.79; Zn 62: 3.88 -0.63 -0.72", "atoms": [{"line": "O 1s of atom 89", "is": "the most changed O within 4 Å", "neighbours_(and_how_many_O_each_metal_has)": "Zn at 1.95 Å (4 O), Zn at 1.95 Å (4 O), Zn at 1.99 Å (3 O), Zn at 2.06 Å (4 O)", "from_the_defect_Å": 2.98, "in_the_perfect_film": "Zn at 1.93 Å (4 O), Zn at 1.97 Å (4 O), Zn at 2.02 Å (4 O), Ga at 2.07 Å (5 O)", "moved_from_there_Å": 0.73, "initial-state_shift_in_r²SCAN_eV": -0.7, "of_which_the_change_from_the_perfect_film_eV": -0.35, "shift_with_the_hole_eV": {"r²SCAN": -0.87, "LAK": -0.9, "HSE06": -0.95}}, {"line": "Zn 2p of atom 25", "is": "a metal with a share of the trapped electrons", "neighbours": "O at 1.99, 2.01 and 2.11 Å; nearest metal Zn at 2.53 Å", "from_the_defect_Å": 1.3, "in_the_perfect_film": "O at 1.89, 2.01, 2.02 and 2.02 Å; nearest metal Zn at 2.74 Å", "moved_from_there_Å": 0.65, "s_electrons_gained_in_r²SCAN": 0.07, "initial-state_shift_in_r²SCAN_eV": 0.95, "of_which_the_change_from_the_perfect_film_eV": 1.03, "shift_with_the_hole_eV": {"r²SCAN": 0.18, "LAK": 0.15, "HSE06": 0.11}}, {"line": "Ga 2p of atom 9", "is": "a metal with a share of the trapped electrons", "neighbours": "O at 1.83, 1.89 and 1.90 Å; nearest metal Zn at 2.58 Å", "from_the_defect_Å": 1.59, "in_the_perfect_film": "O at 1.82, 1.82, 1.85 and 1.86 Å; nearest metal Zn at 2.89 Å", "moved_from_there_Å": 0.25, "s_electrons_gained_in_r²SCAN": 0.05, "initial-state_shift_in_r²SCAN_eV": 0.02, "of_which_the_change_from_the_perfect_film_eV": 0.5, "shift_with_the_hole_eV": {"r²SCAN": -0.48, "LAK": -0.48, "HSE06": -0.52}}], "other_atoms_within_4_Å": {"columns": "the atom (and its neighbours), its distance from the defect in Å, its initial-state shift in r²SCAN, and the change in that from the perfect film, in eV", "rows": ["Zn 71 (3 O, was 4 O) 1.74 0.79 0.90", "O 82 (GaZn2) 2.90 -0.70 -0.18", "O 140 (GaZn3, was GaZn2) 2.97 -0.14 -0.12", "O 145 (GaZn3) 2.97 0.07 -0.10", "O 105 (GaZn2) 3.00 -0.20 -0.06", "O 113 (Ga3) 3.01 0.07 -0.08", "O 143 (GaZn3) 3.02 0.40 0.01", "O 115 (Zn4) 3.09 -0.44 -0.01", "O 126 (Ga2Zn) 3.15 0.03 0.07", "O 112 (GaZn2) 3.34 0.02 -0.10", "Zn 24 (4 O) 3.36 -0.55 -0.14", "Ga 2 (4 O) 3.47 0.26 -0.03", "O 79 (GaZn2) 3.47 -0.46 -0.16", "Zn 27 (4 O) 3.53 0.04 0.01", "Zn 59 (4 O) 3.57 -0.42 -0.26", "Ga 15 (5 O, was 4 O) 3.66 0.13 -0.05", "Ga 1 (4 O) 3.77 -0.04 -0.03", "Zn 45 (4 O) 3.80 -0.30 -0.10", "O 95 (Ga2Zn2) 3.93 0.21 -0.12", "Zn 28 (4 O) 3.97 -0.26 -0.07", "Zn 62 (4 O) 4.00 0.14 -0.15"]}, "initial-state_shifts_in_r²SCAN_of_the_cell's_83_O": {"mean_change_from_the_perfect_film_of_the_12_within_4_Å_eV": -0.1, "greatest_eV": {"here": 1.16, "at_the_same_sites_in_the_perfect_film": 1.23}, "number_over_+0.8_eV": {"here": 2, "at_the_same_sites_in_the_perfect_film": 1}}, "mean_seconds_for_one_hole_on_16_vCPUs,_with_the_last_two_starting_from_r²SCAN's_orbitals": {"the start in PBEsol": 231, "r²SCAN": 315, "LAK": 313, "HSE06": 2463}, "run_times": ["r²SCAN ground state, with core levels and field gradients, in VASP, 2 runs (155 to 156 atoms): 392 to 470 s each on 16 vCPUs (AMD EPYC).", "single points with a core hole in r²SCAN, then LAK, then HSE06, in VASP, 3 runs (155 atoms): 2,716 to 3,692 s each on 16 vCPUs (AMD EPYC, Intel Xeon).", "LAK ground state, with core levels and field gradients, in VASP (155 atoms): 573 s on 16 vCPUs (AMD EPYC).", "HSE06 ground state, with core levels and field gradients, in VASP (155 atoms): 3,099 s on 16 vCPUs (AMD EPYC)."]}